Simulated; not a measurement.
{"formula": "GeAs4Se8", "space_group": "F-43m", "property": "lattice thermal conductivity", "of": {"temperature_K": 600}, "method": {"name": "the phonons' Boltzmann equation with three-phonon, four-phonon and isotope scattering, and wave-like tunnelling between branches, on forces from r²SCAN+rVV10", "program": "The DFT code, phono3py 4.13 and FourPhonon 1.3, with our own scripts for the force constants", "known_error": "In our tests near 300 K, some in PBEsol, crystals that were too anharmonic for this method or had imaginary modes came out at 0.3 to 4 times the measured value."}, "notes": ["The crystal is taken as perfectly ordered, and any mixing of its elements on one kind of site, as in a solid solution, would usually lower the conductivity, and greatly if their masses differ widely.", "An element's sites are numbered in the order in which the structure lists them.", "Wavevectors q are in the reciprocal axes of the conventional cell."], "caution": "Some of these results are doubtful; see the notes after them.", "values": {"conductivity_W_per_m_K": null}, "structure": {"cell": {"a": 10.975}, "sites": [["Ge", "4a", 0, 0, 0], ["As", "16e", 0.3858, 0.3858, 0.3858], ["Se", "16e", 0.1243, 0.1243, 0.1243], ["Se", "16e", 0.6191, 0.6191, 0.6191]], "relaxed_in": "r²SCAN+rVV10", "starting_structure": "a calculated one from the Open Quantum Materials Database"}, "ground_state": {"method": "r²SCAN+rVV10", "program": "dft", "energy_above_hull_meV_per_atom": 47, "magnetic_order": "none"}, "notes_on_the_results": {"notes": ["The conductivity isn't settled, since at 600 K the calculated widths of its phonons are on average 18.1% of their frequencies, counting none as over 100%, and we trust this perturbation theory only up to 8%. The fitted force constants give no imaginary phonon.", "The solution itself came to 0.51 W/(m K), as a mean over directions. That and the figures below may be far off, and count as no values. In our tests, crystals that were too anharmonic mostly came out at 0.4 to 0.9 times their measured conductivities, but CuI at 4 times. The force constants were fitted to the forces in 60 randomly displaced supercells, with Born charges found by perturbation theory with r²SCAN.", "The heat capacity is 1.61 MJ/(m³ K). In displacements as large as classical thermal motion's, the cubic forces are 25% of the harmonic ones. The strongest bonds set that figure, which says little of a loosely held atom. Over all the modes, most of which carry little heat, the phonons' widths are on average 18.1% of their frequencies. Four-phonon collisions make 26% of the scattering of those that carry the heat.", "Half of the heat is carried by phonons below 28 cm⁻¹, and nine tenths below 95, in a spectrum that reaches 271 and whose widest gap runs from 189 to 205. Half is carried by free paths of over 3.9 nm, in modes that hold 1.1% of the heat capacity. Half is carried by phonons that are faster than 1.4 km/s, and half by those that live longer than 2.2 ps. These medians follow whichever modes still carry the heat, so more scattering can raise them.", "By frequency, in steps of 20 cm⁻¹ from zero, the shares of the heat are 33, 37, 11, 5, 4 and 5%, with 5% above 120. By branch, counted from the lowest at each wavevector, the first 6 carry 19, 28, 25, 3, 1 and 5%, and the other 33 together 19%.", "These are the 8 modes with the largest shares of the heat on this mesh of 729 wavevectors, each with its number of equivalent wavevectors, its frequency, speed and lifetime, and their joint share: branch 3 at q = (1/9, 1/9, 1/9), ×8, 19 cm⁻¹, 3.2 km/s, 7.7 ps, 9.7%; branch 1 at q = (2/9, 0, 0), ×6, 10 cm⁻¹, 1.4 km/s, 20 ps, 3.5%; branch 2 at q = (2/9, 0, 0), ×6, 10 cm⁻¹, 1.4 km/s, 20 ps, 3.5%; branch 2 at q = (2/9, 2/9, 0), ×12, 14 cm⁻¹, 1.4 km/s, 12 ps, 3.5%; branch 3 at q = (2/9, 2/9, 0), ×12, 30 cm⁻¹, 2.9 km/s, 2.5 ps, 3.0%; branch 3 at q = (1/3, 1/9, 1/9), ×24, 35 cm⁻¹, 2.7 km/s, 1.5 ps, 2.8%; branch 1 at q = (1/3, 1/9, 1/9), ×24, 16 cm⁻¹, 1.4 km/s, 5.4 ps, 2.8%; branch 2 at q = (1/3, 1/9, 1/9), ×24, 16 cm⁻¹, 1.6 km/s, 4.0 ps, 2.7%. The modes nearest Γ also stand for the longer waves that the mesh misses, so their shares, and those of the lowest frequencies, depend on the mesh. The four-phonon rates are sampled at random, so the lifetime and share of a mode that is scattered mostly that way can be far off.", "It would be 15% higher without four-phonon scattering, the same with one isotope of each element, and the same by relaxation times, which treat every collision as resisting the flow. Tunnelling between modes gives 59% of it, or 0.30 W/(m K), which is left out of the shares of the heat above. Our own correction for the longest sound waves, which phono3py's mesh samples poorly, gives 5% of the conductivity. In grains of 100 nm, whose walls scatter every phonon, it is 0.49 W/(m K), or 96% as much. Of the heat in those grains, tunnelling aside, half is carried below 30 cm⁻¹ and nine tenths below 104, and the lowest three branches carry 70%. Tunnelling isn't calculated again for the mean values without four-phonon scattering, with one isotope of each element and in grains, but is held at 0.30 W/(m K).", "By the fitted force constants, the lowest optical mode at Γ is 51 cm⁻¹, with 74% of its kinetic energy on As and 26% on Se (24% on Se2); and the lowest mode of the waves that double the cell, at X, is 30 cm⁻¹, moving the atoms mostly across the wavevector, with 83% of its kinetic energy on As and 17% on Se. Under 40 cm⁻¹ the fit can be off by tens of cm⁻¹, and can hide a weak instability.", "At 600 K its phonons are strongly damped. Heat then also shifts their frequencies, which is left out, and can change the value by a third or more.", "A separate calculation of its harmonic spectrum, by frozen waves, found no imaginary mode at its own wavevectors.", "The remaining notes are on the crystal's structure and ground state.", "At its size, the gap in r²SCAN+rVV10 is typically 20 to 40% too narrow, by our tests, and can be under half the real one."]}, "run_times": {"this_property": ["Drawing of randomly displaced supercells: 1 s on 4 vCPUs (AMD EPYC).", "r²SCAN+rVV10 single point, 64 runs: from 11 s (39 atoms, 9 k-points) to 45 s (52 atoms, 12 k-points) on 16 vCPUs (AMD EPYC), summing to 28 min.", "r²SCAN DFPT permittivity and Born charges with their ground state (13 atoms, 4×4×4 k-mesh, 6×6×6 k-mesh for the density and further k-points of its own for the field's response): 45 s on 16 vCPUs (AMD EPYC).", "phono3py and FourPhonon, phonon Boltzmann transport with three-phonon scattering and randomly sampled four-phonon processes, after a fit of force constants to given forces (13 atoms, 729 three-phonon q-points): 58 s on 16 vCPUs (AMD EPYC).", "Together these used 7.8 vCPU-hours."]}}